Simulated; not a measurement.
{"formula": "MgHgSi2P4", "space_group": "I-4", "property": "self-trapping of a carrier as a small polaron", "of": {"carrier": "electron"}, "method": {"name": "r²SCAN supercell at one k-point, searched from several distortions in PBEsol, with the carrier's self-interaction avoided by taking its energy from an orbital of the distorted, neutral cell and its forces from a run with a twentieth of it", "program": "VASP 6.6.1, with our DFT code for the permittivities", "known_error": "In 34 cases in oxides and halides, of which only three were free holes, it agreed with measurement on whether a carrier traps itself."}, "notes": ["A starting distortion around a single atom was calculated for Si and Hg, and for no other element.", "Only a few of the crystal's bonds and sites were distorted, so a trap elsewhere isn't ruled out.", "The values leave out spin–orbit coupling.", "The remaining notes are on the crystal's structure and ground state.", "The gap in r²SCAN is typically 20 to 30% too narrow, by our tests."], "values": {"trapping_energy_eV": 0.0}, "structure": {"cell": {"a": 5.675, "c": 10.427}, "sites": [["Mg", "2a", 0, 0, 0], ["Hg", "2c", 0, 0.5, 0.25], ["Si", "2b", 0, 0, 0.5], ["Si", "2d", 0, 0.5, 0.75], ["P", "8g", 0.2064, 0.7467, 0.6231]], "relaxed_in": "r²SCAN", "starting_structure": "a calculated one from the Open Quantum Materials Database"}, "ground_state": {"method": "r²SCAN", "program": "our DFT code", "energy_above_hull_meV_per_atom": 0, "magnetic_order": "none"}, "notes_on_the_results": {"notes": ["The supercell has 48 atoms, and its images lie 10.4 Å apart. In that cell, at one mean-value k-point, away from Γ, VASP relaxed four starting distortions with PBEsol, in which none bound the electron, and then the likeliest of them with r²SCAN. In r²SCAN, at that k-point, the undistorted cell's lowest empty orbital is 39% on Hg, 32% on P, 21% on Si and 7% on Mg, counting only what lies within spheres about the atoms, which would miss much of it if it is s-like.", "No self-trapped electron was found. From the likeliest starting structure it spread too far to count as localised in both functionals, even when the forces that it exerts on the atoms were artificially increased. So the trapping energy is given as 0. A large polaron, wider than the cell, isn't ruled out."]}, "run_times": {"this_property": ["Our DFT code, r²SCAN single point (8 atoms, 4×4×4 k-mesh): 7 s on 4 vCPUs (AMD EPYC).", "Our DFT code, r²SCAN DFPT Γ-point phonons, permittivity and Born charges with their ground state (8 atoms, 5×5×5 k-mesh, further k-points of its own for the field's response): 32 s on 16 vCPUs (AMD EPYC)."]}}